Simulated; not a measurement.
{"property": "hyperfine couplings of a paramagnetic defect, as ESR and ENDOR would see them", "host": "rock-salt MgO", "formula": "MgO", "defect": "Rh on a site of Mg", "symbol": "Rh_Mg", "charge": 2, "spin_S": "1/2", "method": "Every coupling is calculated by DFT, and not measured, in the plane-wave PAW program VASP 6.6.1 (a patched build), with the tensors as in Szász, Hornos, Marsman and Gali (Phys. Rev. B 88, 075202). Each is under its method's name: the screened hybrid HSE06; DD-PBE0, an unscreened hybrid with a share of 1/ε∞ = 0.333 of exact exchange (with ε∞ from r²SCAN in our DFT code); the meta-GGA r²SCAN; or the GGA PBEsol. With less exact exchange a trapped carrier tends to spread further. The cell has 160 sites, on r²SCAN's lattice from our DFT code, with the Γ point alone, a cutoff of 405 eV and the PAW files Mg_pv, O and Rh_sv_GW. The starting structure and the spin came from an earlier search over sites, shapes and spins, in r²SCAN and HSE06 in our DFT code. HSE06 relaxed it at that spin, aiming at forces under 0.05 eV/Å. Each method was then made self-consistent at that one structure and spin, from HSE06's orbitals. The contact term includes VASP's perturbative term for the core's polarisation at O and Rh, which VASP finds with a GGA's potential in every method. It leaves out the frozen core's polarisation at Mg. The calculation is scalar-relativistic, with no spin–orbit coupling, and so has no g shift and no orbital term. It has no vibrations either. Nuclear spins, moments and abundances are from EasySpin's table, after Stone (IAEA INDC(NDS)-0658 and 0650).", "lab_check": "For transition-metal guests' own nuclei, the method missed its check against 28 measured couplings: HSE06's median error in a coupling's size was 39%, with 8 within 30%. DD-PBE0's was 39%, r²SCAN's 51% and PBEsol's 48%. Even the 16 d³ and d⁵ ions of V to Fe, which have little orbital moment, were all too small in size in HSE06, by 30 to 57%. The 5 d⁷ and d⁸ ions of Co, Ni and Cu, whose orbital term is left out, were all too large, by 15 to 216%. For nuclei other than transition-metal guests' own, the method passed its check against 73 measured couplings of 45 centres: HSE06's median error in a coupling's size was 7%, with 65 within 30%. DD-PBE0's was 7%, r²SCAN's 10% and PBEsol's 19%. HSE06's median error in 16 measured quadrupole couplings' sizes was 8%, and 58 of 71 centres had the point group of their source's model. Signs weren't checked, and many of the measured values were read from abstracts or from others' tables. Another 8 measured centres have no finished calculation.", "known_error": "In tests in HSE06 on a few centres, the largest coupling of the atom with the most spin changed by up to 7% in a cell twice as large (5 centres, in SiC, AlN, Si₃N₄ and HfO₂), by up to 3% with a higher cutoff and finer grids (9 centres), and by under 1% when relaxed further (10). In the first two of those tests, weaker couplings changed by up to 11% and 6%. All of those were at the Γ point. For five more centres in smaller cells of InGaZnO₄, In₂O₃ and ZnO, three of them at a mean-value point, the higher cutoff and finer grids changed none by over 4%. In narrower gaps the spin reaches further, and the errors are larger: for Se⁺ in Si, in PBEsol, 512 sites on a mesh changed the nearest Si's coupling by about 20%, and a weaker one by over a factor of two. Each PAW file was tested on a few small radicals or free ions, against all-electron X2C in PySCF in the same functional, with the coupling's operator by our own code. Each isotope below has VASP's error in a for the worst test with s-like spin, and for the worst with pure p or d spin, whose a comes from polarisation alone, where there was such a test. Those errors are percentages of the all-electron HSE06 value, and a positive one lies on the side away from zero. With p or d spin, much of r²SCAN's and PBEsol's difference from HSE06 in a is this error in the core's treatment, so b and the atoms' spins compare the functionals more fairly. The field gradients weren't tested in that way. Quadrupole couplings of B, Zn, Ga, Ge and In may be somewhat off. Searching 47 defects again, with three times the random moves, found a state that was over 0.1 eV lower at 5 of their 154 stable charges (3%), all in oxides.", "definitions": "Couplings are for H = S·A·I, with the state's whole spin S, and include the sign of the isotope's magnetic moment. The isotropic part a is the contact term. The axial part b is half of the dipolar principal value of largest size, so an axial tensor has a + 2b along its axis and a − b across it. At g = 2, 28.0 MHz splits a line by 1 mT. Vzz is the electric field gradient's principal value of largest size, and η is |Vxx − Vyy|/|Vzz|. In the methods other than HSE06, b and Vzz are from the principal values whose axes lie nearest to HSE06's. An atom's spin is the net spin, in electrons, of all the space that is nearer to it than to any other atom, so a vacancy's is shared among its neighbours. The parts by angular momentum are those within its PAW sphere, which misses much of a diffuse orbital and can take in some of a neighbour's. Places are in Å from the defect's middle. They and the axes are in the Cartesian frame of the primitive cell below. A small v is a vacancy.", "notes": ["Spin lies in the d shell of Rh. Except in high-spin d⁵ and octahedral d³, the missing orbital term can change its couplings by up to a factor of three, or even their sign."], "structure_in_HSE06": {"in_words": "One Rh lies on a 6-fold site of Mg, with 6 O at 1.99 to 2.04 Å.", "atoms_as_element_x_y_z_spin": ["Rh 0.00 0.00 0.00 0.73", "O 1.99 0.00 0.00 0.07", "O 0.00 1.99 0.00 0.07", "O -1.99 0.00 0.00 0.07", "O 0.00 -1.99 0.00 0.07", "O 0.00 0.00 -2.04 -0.01", "O 0.00 0.00 2.04 -0.01"]}, "spin_on_all_atoms_by_element": {"HSE06": {"Mg": 0.01, "O": 0.27, "Rh": 0.73}, "DD-PBE0": {"Mg": 0.0, "O": 0.23, "Rh": 0.76}, "r²SCAN": {"Mg": 0.01, "O": 0.33, "Rh": 0.66}, "PBEsol": {"Mg": 0.02, "O": 0.39, "Rh": 0.59}}, "isotopes": {"¹⁰³Rh": {"I": "1/2", "γ/2π_MHz/T": -1.348, "natural_abundance_percent": 100.0, "tests_on_radicals": {"with pure d spin": {"all_electron_a_in_HSE06_MHz": 95.3, "VASP's_error_percent": {"HSE06": 2, "r²SCAN": 7, "PBEsol": 1}}}}, "¹⁷O": {"I": "5/2", "γ/2π_MHz/T": -5.774, "Q_barn": -0.0256, "natural_abundance_percent": 0.038, "tests_on_radicals": {"with s-like spin": {"all_electron_a_in_HSE06_MHz": -275, "VASP's_error_percent": {"HSE06": 3, "r²SCAN": 15, "PBEsol": 6}}, "with pure p spin": {"all_electron_a_in_HSE06_MHz": -58.8, "VASP's_error_percent": {"HSE06": 5, "r²SCAN": 69, "PBEsol": 19}}, "VASP's_error_in_b_in_HSE06_percent": 2}}, "²⁵Mg": {"I": "5/2", "γ/2π_MHz/T": -2.608, "Q_barn": 0.199, "natural_abundance_percent": 10.0, "tests_on_radicals": {"with s-like spin": {"all_electron_a_in_HSE06_MHz": -177, "VASP's_error_percent": {"HSE06": 0, "r²SCAN": -6, "PBEsol": 0}}, "VASP's_error_in_b_in_HSE06_percent": 1}}}, "about_the_shells": "No symmetry was imposed on the runs. The approximate point group has those of the crystal's operations that keep the nearby atoms within 0.07 Å (0.2 Å in a flexible network, if its bonds match), and the main spins and their couplings within 15%, in HSE06 or on a mesh if one was run. Spins and tensors are averaged over it, since the supercell and its k-point often have less symmetry than the defect. Where they split like nuclei by more than that, the group found is too low. A shell is the nuclei of one element that lie about as far from the defect's middle and whose principal values match within about 5% of the largest, by symmetry or by chance. Its values are their mean, and its place, neighbours and axis are those of one of them. Only the defect's own atoms, those with the most spin and the most strongly coupled are given, and none that lies nearly as close to the defect's image in the next cell. The values are for one frozen structure, whose spin can be gathered on fewer atoms than ESR finds. A real centre that hops or tunnels between like distortions shows their average, and one on another of the host's sites may differ.", "approximate_point_group": "D4h", "shells": [{"nucleus": "¹⁰³Rh", "count": 1, "role": "the defect's own and the one with the most spin in HSE06", "place_Å": "0.00 0.00 0.00", "neighbours": "6 O at 1.99 to 2.04 Å", "spin_on_each_atom": {"HSE06": 0.726, "DD-PBE0": 0.763, "r²SCAN": 0.659, "PBEsol": 0.591}, "spin_in_its_sphere_in_HSE06": {"s": 0.003, "p": 0.002, "d": 0.716}, "isotropic_a_MHz": {"HSE06": 43.3, "DD-PBE0": 49.8, "r²SCAN": 44.5, "PBEsol": 26.0}, "core's_part_of_a_in_HSE06_MHz": 14.8, "axial_b_MHz": {"HSE06": 25.1, "DD-PBE0": 26.2, "r²SCAN": 21.6, "PBEsol": 21.2}, "principal_values_in_HSE06_MHz": [93.6, 18.2, 18.2], "axis_of_b_in_HSE06": "0.00 0.00 1.00"}, {"nucleus": "¹⁷O", "count": 4, "place_Å": "1.99 0.00 0.00", "from_the_nearest_atom_with_the_most_spin_Å": 1.99, "neighbours": "1 Rh at 1.99 Å and 5 Mg at 2.15 to 2.29 Å", "spin_on_each_atom": {"HSE06": 0.065, "DD-PBE0": 0.06, "r²SCAN": 0.074, "PBEsol": 0.08}, "spin_in_its_sphere_in_HSE06": {"s": 0.001, "p": 0.052}, "isotropic_a_MHz": {"HSE06": -5.25, "DD-PBE0": -5.95, "r²SCAN": -9.42, "PBEsol": -2.61}, "core's_part_of_a_in_HSE06_MHz": 8.78, "axial_b_MHz": {"HSE06": -12.4, "DD-PBE0": -11.8, "r²SCAN": -12.9, "PBEsol": -13.3}, "principal_values_in_HSE06_MHz": [-30.0, 7.96, 6.27], "axis_of_b_in_HSE06": "0.00 1.00 0.00", "quadrupole_coupling_eQVzz/h_MHz": {"HSE06": -5.33, "DD-PBE0": -5.45, "r²SCAN": -5.11, "PBEsol": -4.86}, "η_in_HSE06": 0.5}, {"nucleus": "²⁵Mg", "count": 4, "place_Å": "-2.14 -2.15 0.00", "from_the_nearest_atom_with_the_most_spin_Å": 3.03, "neighbours": "6 O at 2.05 to 2.15 Å", "spin_on_each_atom": {"HSE06": 0.003, "DD-PBE0": 0.002, "r²SCAN": 0.004, "PBEsol": 0.005}, "spin_in_its_sphere_in_HSE06": {"s": 0.001, "p": 0.001}, "isotropic_a_MHz": {"HSE06": -1.62, "DD-PBE0": -1.55, "r²SCAN": -1.58, "PBEsol": -1.89}, "axial_b_MHz": {"HSE06": -0.34, "DD-PBE0": -0.32, "r²SCAN": -0.36, "PBEsol": -0.4}, "principal_values_in_HSE06_MHz": [-2.29, -1.29, -1.27], "axis_of_b_in_HSE06": "0.71 0.71 0.00", "quadrupole_coupling_eQVzz/h_MHz": {"HSE06": -2.78, "DD-PBE0": -2.75, "r²SCAN": -2.88, "PBEsol": -2.71}, "η_in_HSE06": 0.22}, {"nucleus": "¹⁷O", "count": 8, "place_Å": "2.09 -2.09 2.09", "from_the_nearest_atom_with_the_most_spin_Å": 3.62, "neighbours": "6 Mg at 2.09 to 2.13 Å", "spin_on_each_atom": {"HSE06": 0.002, "DD-PBE0": 0.002, "r²SCAN": 0.004, "PBEsol": 0.006}, "spin_in_its_sphere_in_HSE06": {"p": 0.002}, "isotropic_a_MHz": {"HSE06": -0.55, "DD-PBE0": -0.47, "r²SCAN": -0.86, "PBEsol": -0.71}, "core's_part_of_a_in_HSE06_MHz": 0.34, "axial_b_MHz": {"HSE06": -0.58, "DD-PBE0": -0.46, "r²SCAN": -0.86, "PBEsol": -1.13}, "principal_values_in_HSE06_MHz": [-1.7, 0.09, -0.03], "axis_of_b_in_HSE06": "0.34 -0.34 0.87", "quadrupole_coupling_eQVzz/h_MHz": {"HSE06": -0.11, "DD-PBE0": -0.1, "r²SCAN": -0.15, "PBEsol": -0.18}}, {"nucleus": "¹⁷O", "count": 2, "place_Å": "0.00 0.00 -2.04", "from_the_nearest_atom_with_the_most_spin_Å": 2.04, "neighbours": "1 Rh at 2.04 Å and 5 Mg at 2.13 to 2.22 Å", "spin_on_each_atom": {"HSE06": -0.011, "DD-PBE0": -0.013, "r²SCAN": -0.012, "PBEsol": -0.007}, "spin_in_its_sphere_in_HSE06": {"p": -0.01}, "isotropic_a_MHz": {"HSE06": -0.63, "DD-PBE0": -0.43, "r²SCAN": -0.15, "PBEsol": -0.66}, "core's_part_of_a_in_HSE06_MHz": -1.69, "axial_b_MHz": {"HSE06": 1.01, "DD-PBE0": 1.23, "r²SCAN": 1.07, "PBEsol": 0.36}, "principal_values_in_HSE06_MHz": [-1.64, -1.64, 1.4], "axis_of_b_in_HSE06": "0.00 0.00 1.00", "quadrupole_coupling_eQVzz/h_MHz": {"HSE06": -6.07, "DD-PBE0": -6.11, "r²SCAN": -5.91, "PBEsol": -5.79}, "η_in_HSE06": 0.0}, {"nucleus": "¹⁷O", "count": 8, "place_Å": "-4.20 -2.08 0.00", "from_the_nearest_atom_with_the_most_spin_Å": 4.68, "neighbours": "6 Mg at 2.05 to 2.13 Å", "spin_on_each_atom": {"HSE06": 0.002, "DD-PBE0": 0.001, "r²SCAN": 0.003, "PBEsol": 0.003}, "spin_in_its_sphere_in_HSE06": {"p": 0.001}, "isotropic_a_MHz": {"HSE06": -0.25, "DD-PBE0": -0.26, "r²SCAN": -0.43, "PBEsol": -0.22}, "core's_part_of_a_in_HSE06_MHz": 0.23, "axial_b_MHz": {"HSE06": -0.39, "DD-PBE0": -0.33, "r²SCAN": -0.53, "PBEsol": -0.62}, "principal_values_in_HSE06_MHz": [-1.03, 0.14, 0.13], "axis_of_b_in_HSE06": "0.81 0.58 0.00", "quadrupole_coupling_eQVzz/h_MHz": {"HSE06": -0.3, "DD-PBE0": -0.29, "r²SCAN": -0.32, "PBEsol": -0.33}, "η_in_HSE06": 0.54}], "agreement_between_methods": {"about": "Each is against HSE06. The overlap is 1 − Σ|s − s′|/Σ(|s| + |s′|) over all atoms, and is 1 where their spins are the same. The counts and the mean are over the shells above that have a principal value of 5 MHz or more in HSE06, and the mean is of the changes' sizes, in the principal value whose axis lies nearest to that of HSE06's largest.", "DD-PBE0": {"overlap_of_the_atoms'_spins": 0.97, "shells_with_the_same_sign_of_a": "2 of 2", "same_strongest_shell": true, "mean_change_in_the_largest_principal_value_percent": 5}, "r²SCAN": {"overlap_of_the_atoms'_spins": 0.94, "shells_with_the_same_sign_of_a": "2 of 2", "same_strongest_shell": true, "mean_change_in_the_largest_principal_value_percent": 12}, "PBEsol": {"overlap_of_the_atoms'_spins": 0.87, "shells_with_the_same_sign_of_a": "2 of 2", "same_strongest_shell": true, "mean_change_in_the_largest_principal_value_percent": 15}}, "host_crystal": {"space_group": "Fm-3m", "primitive_cell_Å": ["2.1019 -2.1019 0.0000", "-2.1019 0.0000 -2.1019", "2.1019 2.1019 0.0000"], "supercell_matrix": [[1, 4, 5], [-1, -2, 3], [3, -2, -1]], "nearest_image_Å": 12.6}, "run_times": ["a rough start in PBEsol or PBEsol+U, an HSE06 relaxation, and the couplings in HSE06 and then in the three other methods, in VASP (160 atoms): 9,420 s on 16 vCPUs (Intel Xeon)."]}